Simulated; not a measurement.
{"formula": "V12ZnSn3", "space_group": "Pmmm", "property": "magnetocrystalline anisotropy and orbital moments", "method": {"name": "r²SCAN with spin–orbit coupling, in the projected form, by second variation, summed by tetrahedra, without the spins' canting", "program": "dft", "known_error": "On 20 ferromagnetic metals in our tests, given their measured structures and orders, it had the measured easy direction for 16 and the anisotropy constant within a factor of two for 10, but another order can reverse its sign. r²SCAN has no unique form for spins that can tilt. On 60 random magnets with small cells, in the DFT code but with smearing, older PAW data and coarser k-meshes, the spin–orbit part in its multicollinear form, which we trust less, differed from the projected form's by a median of 21%, and had the other sign for 6."}, "notes": ["In the calculated order, spins are opposed in all of the V1–V1 pairs at 2.39 Å and in all of the V3–V3 pairs at 2.40 Å. An element's sites are numbered as they come in the structure. The real crystal's pattern can be another.", "The anisotropy is for 0 K, and includes the dipolar energy. We haven't tested the orbital moments against measurements.", "The remaining notes are on the crystal's structure and ground state.", "r²SCAN can give a metal moments that are too large, or that the real one lacks, and can choose the wrong order."], "caution": "Some of these results are doubtful; see the notes after them.", "structure": {"cell": {"a": 4.981, "b": 4.973, "c": 9.952}, "sites": [["V", "2m", 0, 0.2595, 0], ["V", "2n", 0, 0.2481, 0.5], ["V", "2s", 0.5, 0, 0.1206], ["V", "2s", 0.5, 0, 0.3731], ["V", "4x", 0.2537, 0.5, 0.2414], ["Zn", "1f", 0.5, 0.5, 0], ["Sn", "1h", 0.5, 0.5, 0.5], ["Sn", "2q", 0, 0, 0.2489]], "relaxed_in": "r²SCAN", "starting_structure": "a calculated one from the Alexandria database"}, "values": {"anisotropy_constant_MJ_per_m3": 0.019, "anisotropy_energy_meV_per_magnetic_atom": 0.0024, "easy_axis": "[1 0.19 −0.11]", "hard_axis": "[−0.23 1 −0.09]", "direction_is_clear_of_the_k_point_error": false, "orbital_moments_μB": {"spins along [1 0.19 −0.11]": {"V1": -0.017, "V2": -0.019, "V3": -0.021, "V4": -0.018, "V5": -0.023}, "spins along [0.36 0.43 1]": {"V1": -0.022, "V2": -0.019, "V3": -0.027, "V4": -0.022, "V5": -0.019}}}, "ground_state": {"method": "r²SCAN", "program": "dft", "energy_above_hull_meV_per_atom": 21, "magnetic_order": "antiferromagnetic"}, "notes_on_the_results": {"notes": ["Spin–orbit coupling is added to the collinear state by second variation. In r²SCAN the spin moments within atomic spheres are V1 ±1.39; V2 ±1.49; V3 ±1.41; V4 ±1.49; V5 ±1.48 and ±1.42 μB.", "The easiest direction comes out as [1 0.19 −0.11]. Spins along [0.36 0.43 1] cost 0.0024 meV per magnetic atom more, and along [−0.23 1 −0.09], the hardest, 0.0077. The barrier between the first two is K = 0.0185 MJ/m³, to within about 0.0096 from the k-points and how they are summed. K is too near its error, so which direction is easier isn't settled. The order has less symmetry than the crystal, and these directions are for one of its domains.", "In meV per magnetic atom, the energy along [0.36 0.43 1] less that along [1 0.19 −0.11] is made of −0.0024 from spin–orbit coupling in second variation with smearing, +0.0006 from removing the smearing and +0.0042 from the dipolar fields between the atoms (without a sample's shape). Half the change in each element's spin–orbit energy is V −0.0099, Zn +0.0006, Sn +0.0070. That splits what two elements cause together equally between them, and would add up to the first part if second order were exact.", "Orbital moments are means over a site's atoms, projected on orthogonalised (Löwdin) atomic orbitals, in second variation, and positive where parallel to the atom's spin.", "The elements' parts nearly cancel, so second variation may be far off a self-consistent result.", "The dipolar part is summed over the spin density of the run without spin–orbit coupling. It leaves out each atom's field on itself, taking an atom to be all the points that lie nearest to it.", "In its projected form, r²SCAN sees the spin density only along the direction that is being tested, so a tilt of the spins away from that direction has no exchange field. Symmetry lets the spins cant when they lie along some of these directions. The projected form leaves out the energy of that canting, which can exceed the whole anisotropy, and reverse its sign.", "The finest k-mesh has 4,320 points. The directions' energies are summed on it by tetrahedra, which have no smearing but converge more slowly with the k-mesh. The density, the spin and orbital moments and the elements' shares have a Gaussian smearing of 0.1 eV. The PAW data and the cutoff, of 429 eV, are the defaults of the DFT code.", "The remaining notes are on the crystal's structure and ground state.", "In its magnetic order, a distortion strains the crystal by up to 0.6% and shifts atoms by up to 0.06 Å, which is averaged out in the structure that is given."]}, "run_times": {"this_property": ["r²SCAN single point (16 atoms, 160 k-points, spin-polarised): 71 s on 16 vCPUs (Intel Xeon).", "NumPy and SciPy, dipolar sum over the spin density: 6 s on 16 vCPUs (Intel Xeon).", "r²SCAN single point with force-theorem magnetic anisotropy, continued from the converged state, 2 runs (16 atoms, 160 k-points, spin-polarised): 19 min (1,280-point k-mesh for the non-self-consistent bands) and 58 min (4,320-point k-mesh for the non-self-consistent bands) on 16 vCPUs (Intel Xeon).", "Together these used 21 vCPU-hours."]}}